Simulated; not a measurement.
{"formula": "CrP3O9", "space_group": "C2/c", "property": "altermagnetism and spin splitting", "method": {"name": "r²SCAN+U (U = 1 eV on Cr)", "program": "dft", "known_error": "Its classing of a given order agreed with a second analysis for all 137 antiferromagnets in our tests, so it is as sure as the calculated order and structure."}, "notes": ["In the calculated order, spins are opposed in all of the Cr–Cr pairs at 5.34 Å and in none at 5.68 Å. The real crystal's pattern can be another.", "The remaining notes are on the crystal's structure and ground state.", "In our tests on oxides, the gap in r²SCAN with a U missed measured ones by 0.5 eV on average, and was about as often too wide as too narrow.", "r²SCAN+U can choose the wrong magnetic order, or give one to a crystal that really has none."], "structure": {"cell": {"a": 13.074, "b": 6.457, "c": 9.355, "beta": 126.18}, "sites": [["Cr", "4c", 0.25, 0.25, 0], ["P", "4e", 0, 0.4553, 0.25], ["P", "8f", 0.1145, 0.0952, 0.1791], ["O", "4a", 0, 0, 0], ["O", "8f", 0.0571, 0.311, 0.1775], ["O", "8f", 0.1025, 0.4271, 0.9074], ["O", "8f", 0.1403, 0.0288, 0.8314], ["O", "8f", 0.2236, 0.1321, 0.1709]], "relaxed_in": "r²SCAN+U (U = 1 eV on Cr)", "starting_structure": "a calculated one from the Materials Project"}, "values": {"is_altermagnet": false, "largest_spin_moment_within_a_sphere_μB": 2.42, "best_other_order_less_best_altermagnet_meV_per_magnetic_atom": -1.3}, "ground_state": {"method": "r²SCAN+U", "program": "dft", "energy_above_hull_meV_per_atom": 11, "magnetic_order": "antiferromagnetic"}, "notes_on_the_results": {"notes": ["It isn't an altermagnet, since a translation takes one spin's atoms to the other's, which makes the two spins' bands the same at every k-point. Of the orders that were searched, the best altermagnet lies 1.3 meV per Cr higher. That compares the best order of each sort on the structure and k-points of the search's rougher runs, and so leaves out what each gains by relaxing.", "The remaining notes are on the crystal's structure and ground state.", "The crystal lies 11 meV per atom above another structure of this formula, a measured one (COD 2106239) in space group P2_1/c."]}}